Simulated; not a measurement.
{"formula": "TaFe4Al", "space_group": "F-43m", "property": "optical response and colour of a metal", "method": {"name": "r²SCAN", "program": "dft", "known_error": "In our tests on 21 metals, its reflectance near 633 nm missed the measured one by 4 percentage points in the median, but by 19 to 28 in copper, TiN and AuAl₂, and in an earlier test by 38 in VN."}, "notes": ["The spectrum is that of independent particles, without local fields or spin–orbit coupling. The free electrons' damping isn't calculated, but taken as 0.1 eV. The transitions between bands are smeared by 0.1 eV, and their lifetimes, which would smooth peaks and dips, are left out.", "A reflectance is a flat surface's at normal incidence, and the colour is that of its mirror reflection in daylight. They and ε are means over polarisations. The film is free-standing and has that mean ε, and the sunlight is AM1.5G. The sphere is far smaller than the wavelength, and a value for a range is a mean over photon energy. The dip is the lowest clear local minimum from 390 to 750 nm, and its place is only rough.", "These are the figures of the magnetic order that is given, and can change much with that order. The plasma energy and colour can be far off if the moments are false.", "The lowest plasmon is taken as the first energy at which ε₁ rises through zero with an ε₂ under 2, or under 5 if that zero is sharp. The strongest peak of energy loss can lie far higher. Over 8 eV ε₁ often grazes zero, so the plasmon can be many eV wide, and another zero could have counted. Its energy hasn't been tested against measurement.", "The remaining notes are on the crystal's structure and ground state.", "r²SCAN puts the magnetic metals Cr, Fe and Co too low in energy beside many of their compounds, so one that has been made can seem unstable, most of all where that element is among its competing phases.", "The magnetic orders were compared without spin–orbit coupling, which is strong on Ta, and can change which is lowest.", "r²SCAN can give a metal moments that are too large, or that the real one lacks, and can choose the wrong order."], "values": {"unscreened_plasma_energy_of_free_electrons_eV": 3.23, "lowest_plasmon_eV": 19.71, "interband_onset_eV": null, "reflectance_percent": {"450 nm": 53, "550 nm": 57, "633 nm": 56, "650 nm": 58}, "permittivity_at_633_nm": {"ε1": -0.63, "ε2": 23}, "dip_in_reflectance": {"wavelength_nm": 600, "reflectance_percent": 54}, "interband_ε2": {"0.5 eV": 63, "0.75 eV": 56, "1 eV": 42, "1.25 eV": 36, "1.5 eV": 34, "2 eV": 22, "3 eV": 18, "5 eV": 9.4}, "plasmonic_quality_−ε1/ε2_at_633_nm": 0.03, "colour_CIELAB": {"L*": 80, "a*": -3, "b*": 2, "C*": 3}, "sunlight_absorbed_by_an_opaque_piece_percent": 40, "daylight_through_a_10_nm_film_percent": 18, "absorption_of_a_small_sphere_in_water_um2_per_um3": {"400 to 700 nm": 12, "700 to 1350 nm": 3.8}, "mean_interband_ε2_from_800_to_2500_nm": 45}, "structure": {"cell": {"a": 6.76}, "sites": [["Ta", "4a", 0, 0, 0], ["Fe", "16e", 0.6246, 0.6246, 0.6246], ["Al", "4c", 0.25, 0.25, 0.25]], "relaxed_in": "r²SCAN", "starting_structure": "a calculated one from the Alexandria database"}, "ground_state": {"method": "r²SCAN", "program": "dft", "energy_above_hull_meV_per_atom": 47, "magnetic_order": "ferrimagnetic"}, "notes_on_the_results": {"notes": ["The mean ε₁ first rises through zero at 0.55 eV, but with an ε₂ of 67 that is too damped to count as a plasmon. The lowest zero that is sharp, or has little loss, is the plasmon at 19.71 eV.", "The mean ε₂ of the transitions between bands is already over 1 at 0.3 eV, the lowest energy that is looked at, so no onset is given. A clear window, in which it stays under 1 just above the plasmon, is looked for only where the plasmon lies under 5 eV.", "The absorption of a small sphere of it in water has no strong, clear peak between 0.5 and 5 eV, but rises to 57 μm² per μm³ by 5 eV. The sphere's plasmon needs ε₁ near −3.5 and a small ε₂."]}, "run_times": {"this_property": ["r²SCAN single point with independent-particle optics (6 atoms, 11×11×11 k-mesh, 97 bands, k·p interpolation between the k-points, spin-polarised): 78 s on 4 vCPUs (AMD EPYC)."]}}